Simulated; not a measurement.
{"formula": "BaPdAgSn2", "space_group": "P4/nmm", "property": "orbital make-up of the electronic states", "method": {"name": "r²SCAN, with Löwdin's projections of the states", "program": "our DFT code", "known_error": "In our tests on 61 crystals, our DFT code and VASP agreed within 0.05 eV on a centre and 1 point on a share nine times in ten, but another choice of orbitals often changes a share by 10 to 60% of itself, and typically moves a centre by 0.1 eV, or by 0.3 for an early metal's d and 0.7 for a metal's p."}, "notes": ["Our DFT code projects the states on free atoms' orbitals, made orthogonal by Löwdin's method, and our own script averages over energy, so counts and shares are approximate.", "A shell's centre is the mean energy of the middle 80% of its filled states, over all its element's atoms, and its marks are the means around their 10% and 90% points. Its count includes its share of the bonds, so a formally empty shell has one too.", "Energies are from the Fermi level, and states are counted down to −12 eV, or −17 for Ba 5p, Sn 5s and Sn 5p. A shell may have gaps between its marks, so its centre is a mean and needn't be a level. Weight in a distant band can pull a mark far out, and the centre too.", "Densities of states are of both spins, and are converged to about 5%, except beside narrow peaks and in dips. Those at the Fermi level are averaged over about 0.1 eV, so beside a steep edge they take in its tail.", "The rest of the states lies in shells that aren't named, such as most elements' outer s, or in no orbital, as between the atoms. Most metals' empty p shells aren't projected on, so their neighbours' counts and shares take in part of that weight.", "The empty d shell of Ba is projected on for the shares, and not for the counts.", "The d shell of Ba is wide enough to take in part of the neighbours' states, so its weight at the Fermi level can be too high.", "These states are calculated without spin–orbit coupling, which would split Ba 5p and Sn 5p."], "values": {"filled_shells": {"Ba 5p": {"electrons_per_atom": 6.0, "centre_eV": -13.44, "lower_mark_eV": -13.5, "upper_mark_eV": -12.8}, "Pd 4d": {"electrons_per_atom": 9.4, "centre_eV": -3.19, "lower_mark_eV": -4.3, "upper_mark_eV": -2.0}, "Ag 4d": {"electrons_per_atom": 9.8, "centre_eV": -4.85, "lower_mark_eV": -5.4, "upper_mark_eV": -4.2}, "Sn 5s": {"electrons_per_atom": 1.6, "centre_eV": -7.21, "lower_mark_eV": -8.8, "upper_mark_eV": -2.3}, "Sn 5p": {"electrons_per_atom": 3.1, "centre_eV": -2.28, "lower_mark_eV": -5.6, "upper_mark_eV": -0.3}}, "states_at_the_fermi_level_per_eV_per_atom": 0.48, "mean_states_per_eV_per_atom_in_ranges_from_the_fermi_level": {"−1.5 to 0 eV": 0.56, "−0.3 to 0 eV": 0.51, "0 to 0.3 eV": 0.45, "0 to 1.5 eV": 0.37}, "shares_at_the_fermi_level_percent": {"Sn 5p": 53, "Ba 5d": 22, "Pd 4d": 10, "Sn 5s": 4, "Ag 4d": 3, "the rest": 7}, "states_at_the_fermi_level_per_eV_per_atom_of_its_element": {"Ba 5d": 0.53, "Pd 4d": 0.24, "Ag 4d": 0.079, "Sn 5s": 0.052, "Sn 5p": 0.64}}, "structure": {"origin_choice": 2, "cell": {"a": 4.807, "c": 11.037}, "sites": [["Ba", "2c", 0.25, 0.25, 0.2484], ["Pd", "2c", 0.25, 0.25, 0.618], ["Ag", "2a", 0.75, 0.25, 0], ["Sn", "2b", 0.75, 0.25, 0.5], ["Sn", "2c", 0.25, 0.25, 0.8634]], "relaxed_in": "r²SCAN", "starting_structure": "a calculated one from the Open Quantum Materials Database"}, "ground_state": {"method": "r²SCAN", "program": "our DFT code", "energy_above_hull_meV_per_atom": 7, "magnetic_order": "none"}, "notes_on_the_results": {"notes": ["Within 1.5 eV of the Fermi level the density of states, per eV and atom and averaged over about 0.1 eV, is highest (0.69) at −0.45 eV. Within 1.5 eV of the Fermi level it is lowest (0.20) at the upper end of that range."]}, "run_times": {"this_property": ["Our DFT code, r²SCAN single point with density of states, 2 runs (10 atoms, 256 k-points, 1,176-point k-mesh for the density of states): 23 to 25 s each on 16 vCPUs (AMD EPYC).", "Of these, the runs added for the analysis of the shells (methods run: r²SCAN) used 6.7 vCPU-minutes.", "Of these, the runs added for the analysis of the Fermi level (methods run: r²SCAN) used 6.1 vCPU-minutes.", "A calculation may also rest on runs that weren't added for it."]}}